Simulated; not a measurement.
{"formula": "Sc3Cu4Si2", "space_group": "P-62m", "property": "orbital make-up of the electronic states", "method": {"name": "r²SCAN, with Löwdin's projections of the states", "program": "our DFT code", "known_error": "In our tests on 61 crystals, our DFT code and VASP agreed within 0.05 eV on a centre and 1 point on a share nine times in ten, but another choice of orbitals often changes a share by 10 to 60% of itself, and typically moves a centre by 0.1 eV, or by 0.3 for an early metal's d and 0.7 for a metal's p."}, "notes": ["Our DFT code projects the states on free atoms' orbitals, made orthogonal by Löwdin's method, and our own script averages over energy, so counts and shares are approximate.", "A shell's centre is the mean energy of the middle 80% of its filled states, over all its element's atoms, and its marks are the means around their 10% and 90% points. Its count includes its share of the bonds, so a formally empty shell has one too.", "Energies are from the Fermi level, and states are counted down to −12 eV, or −17 for Sc 3d and Si 3p. A shell may have gaps between its marks, so its centre is a mean and needn't be a level. Weight in a distant band can pull a mark far out, and the centre too.", "Densities of states are of both spins, and are converged to about 5%, except beside narrow peaks and in dips. Those at the Fermi level are averaged over about 0.1 eV, so beside a steep edge they take in its tail.", "The rest of the states lies in shells that aren't named, such as most elements' outer s, or in no orbital, as between the atoms. Most metals' empty p shells aren't projected on, so their neighbours' counts and shares take in part of that weight.", "The d shell of Sc is wide enough to take in part of the neighbours' states, so its weight in the filled states and at the Fermi level can be too high."], "structure": {"cell": {"a": 6.391, "c": 3.918}, "sites": [["Sc", "3f", 0.4124, 0, 0], ["Cu", "1a", 0, 0, 0], ["Cu", "3g", 0.755, 0, 0.5], ["Si", "2d", "1/3", "2/3", 0.5]], "relaxed_in": "r²SCAN", "starting_structure": "a calculated one from the Alexandria database"}, "values": {"filled_shells": {"Sc 3d": {"electrons_per_atom": 1.9, "centre_eV": -1.97, "lower_mark_eV": -5.6, "upper_mark_eV": -0.2}, "Cu 3d": {"electrons_per_atom": 9.7, "centre_eV": -3.16, "lower_mark_eV": -4.1, "upper_mark_eV": -2.1}, "Si 3p": {"electrons_per_atom": 3.5, "centre_eV": -2.66, "lower_mark_eV": -5.0, "upper_mark_eV": -0.6}}, "states_at_the_fermi_level_per_eV_per_atom": 0.48, "mean_states_per_eV_per_atom_in_ranges_from_the_fermi_level": {"−1.5 to 0 eV": 0.61, "−0.3 to 0 eV": 0.59, "0 to 0.3 eV": 0.41, "0 to 1.5 eV": 0.38}, "shares_at_the_fermi_level_percent": {"Sc 3d": 51, "Si 3p": 13, "Cu 3d": 13, "the rest": 23}, "states_at_the_fermi_level_per_eV_per_atom_of_its_element": {"Sc 3d": 0.74, "Cu 3d": 0.14, "Si 3p": 0.28}}, "ground_state": {"method": "r²SCAN", "program": "our DFT code", "energy_above_hull_meV_per_atom": 3, "magnetic_order": "none"}, "notes_on_the_results": {"notes": ["Within 1.5 eV of the Fermi level the density of states, per eV and atom and averaged over about 0.1 eV, is highest (0.71) at −1.10 eV. Within 1.5 eV of the Fermi level it is lowest (0.33) at +0.40 eV."]}, "run_times": {"this_property": ["Our DFT code, r²SCAN single point with density of states (9 atoms, 441 k-points, 2,448-point k-mesh for the density of states): 22 s on 16 vCPUs (AMD EPYC)."]}}